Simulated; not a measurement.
{"formula": "FeRu3Ga2", "space_group": "P4/mmm", "property": "orbital make-up of the electronic states", "method": {"name": "r²SCAN, with Löwdin's projections of the states", "program": "our DFT code", "known_error": "In our tests on 61 crystals, our DFT code and VASP agreed within 0.05 eV on a centre and 1 point on a share nine times in ten, but another choice of orbitals often changes a share by 10 to 60% of itself, and typically moves a centre by 0.1 eV, or by 0.3 for an early metal's d and 0.7 for a metal's p."}, "notes": ["Our DFT code projects the states on free atoms' orbitals, made orthogonal by Löwdin's method, and our own script averages over energy, so counts and shares are approximate.", "A shell's centre is the mean energy of the middle 80% of its filled states, over all its element's atoms, and its marks are the means around their 10% and 90% points. Its count includes its share of the bonds, so a formally empty shell has one too.", "Energies are from the Fermi level, and states are counted down to −12 eV, or −17 for Ga 4s and Ga 4p. A shell may have gaps between its marks, so its centre is a mean and needn't be a level. Weight in a distant band can pull a mark far out, and the centre too.", "Densities of states are of both spins, and are converged to about 5%, except beside narrow peaks and in dips. Those at the Fermi level are averaged over about 0.1 eV, so beside a steep edge they take in its tail.", "The rest of the states lies in shells that aren't named, such as most elements' outer s, or in no orbital, as between the atoms. Most metals' empty p shells aren't projected on, so their neighbours' counts and shares take in part of that weight.", "The remaining notes are on the crystal's structure and ground state.", "r²SCAN puts the magnetic metals Cr, Fe and Co too low in energy beside many of their compounds, so one that has been made can seem unstable, most of all where that element is among its competing phases.", "r²SCAN can give a metal moments that are too large, or that the real one lacks, and can choose the wrong order."], "values": {"filled_shells": {"Fe 3d": {"electrons_per_atom": 6.4, "centre_eV": -3.55, "lower_mark_eV": -5.2, "upper_mark_eV": -1.4}, "Ru 4d": {"electrons_per_atom": 7.5, "centre_eV": -2.37, "lower_mark_eV": -5.1, "upper_mark_eV": -0.5}, "Ga 4s": {"electrons_per_atom": 1.0, "centre_eV": -7.51, "lower_mark_eV": -9.6, "upper_mark_eV": -4.0}, "Ga 4p": {"electrons_per_atom": 2.1, "centre_eV": -4.01, "lower_mark_eV": -7.9, "upper_mark_eV": -1.2}}, "states_at_the_fermi_level_per_eV_per_atom": 0.77, "mean_states_per_eV_per_atom_in_ranges_from_the_fermi_level": {"−1.5 to 0 eV": 1.03, "−0.3 to 0 eV": 0.85, "0 to 0.3 eV": 0.57, "0 to 1.5 eV": 0.61}, "shares_at_the_fermi_level_percent": {"Ru 4d": 82, "Fe 3d": 8, "Ga 4p": 5, "the rest": 4}, "states_at_the_fermi_level_per_eV_per_atom_of_its_element": {"Fe 3d": 0.39, "Ru 4d": 1.27, "Ga 4s": 0.01, "Ga 4p": 0.12}}, "structure": {"cell": {"a": 2.985, "c": 8.945}, "sites": [["Fe", "1a", 0, 0, 0], ["Ru", "1d", 0.5, 0.5, 0.5], ["Ru", "2h", 0.5, 0.5, 0.163], ["Ga", "2g", 0, 0, 0.3333]], "relaxed_in": "r²SCAN", "starting_structure": "a calculated one from the Alexandria database"}, "ground_state": {"method": "r²SCAN", "program": "our DFT code", "energy_above_hull_meV_per_atom": 34, "magnetic_order": "antiferromagnetic"}, "notes_on_the_results": {"notes": ["Within 1.5 eV of the Fermi level the density of states, per eV and atom and averaged over about 0.1 eV, is highest (1.25) at −1.15 eV. Within 1.5 eV of the Fermi level it is lowest (0.36) at +0.75 eV."]}, "run_times": {"this_property": ["Our DFT code, r²SCAN single point with density of states (24 atoms, 180 k-points, 1,024-point k-mesh for the density of states, spin-polarised): 3.1 min on 16 vCPUs (Intel Xeon)."]}}